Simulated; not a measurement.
{"formula": "InTaO4", "space_group": "P2/c", "property": "the band gap in the modified Becke–Johnson potential, a semilocal stand-in for a hybrid", "method": {"name": "the mBJ potential, starting from the crystal as relaxed in r²SCAN", "program": "VASP 6.6.1", "run_in": "mBJ", "in_general": "Tran and Blaha's potential (2009) is made for gaps. It is self-consistent on the ground state's structure and magnetic order, without spin–orbit coupling. In our tests against measured gaps, it erred by 0.2 eV without bias for 29 common s–p semiconductors, where r²SCAN was 0.55 too low. mBJ averaged 0.7 too low for wide-gap insulators, 0.4 for empty d shells and 1.3 for copper(I). Open d shells can be far off. VASP gives the potential and its levels, and our own scripts find the band edges.", "caveats": ["The authors of mBJ fitted its two parameters to the measured band gaps of 23 solids, and this crystal may have been among them."]}, "values": {"band_gap_in_mBJ_in_eV": 5.23, "excess_of_the_least_direct_gap_over_the_band_gap_in_mBJ_in_eV": 0.17}, "structure": {"cell": {"a": 4.843, "b": 5.799, "c": 5.168, "beta": 91.31}, "sites": [["In", "2e", 0, 0.1772, 0.25], ["Ta", "2f", 0.5, 0.6733, 0.25], ["O", "4g", 0.2404, 0.1202, 0.5994], ["O", "4g", 0.2856, 0.3969, 0.0633]], "relaxed_in": "r²SCAN", "starting_structure": "a measured one from the Crystallography Open Database"}, "notes_on_the_results": {"notes": ["Band gap in mBJ, by VASP, on the structure that r²SCAN gave: 5.23 eV, indirect, from a point near k = (0.33, 0, −0.27) to a point near k = (0.12, 0, 0.45). The least direct gap is 5.40 eV, at a point near k = (0.07, 0, 0.4). Here k is in the reciprocal axes of the conventional cell.", "The potential's strength c, which follows from the cell's mean of |∇ρ|/ρ, is 1.43. Becke and Johnson's own potential has c = 1.", "Band gap in r²SCAN itself, by our DFT code in the ground state: 4.26 eV, indirect, from a point near k = (0.33, 0, −0.26) to a point near k = (0.13, 0, 0.45)."]}, "run_times": {"this_calculation": ["VASP, mBJ ground state and band-edge search (12 atoms, 72 k-points): 4.4 min on 16 vCPUs (Intel Xeon)."]}}